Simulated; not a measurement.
{"formula": "K2ScUTe4", "space_group": "P2/m", "property": "effective masses", "method": {"name": "HSE06 without spin–orbit coupling or phonons, as the bare bands' conductivity masses, averaged over each edge's carriers at 300 K", "program": "dft", "known_error": "We have no test on magnets, and in our tests on 15 crystals without moments and with gaps over 1 eV, HSE06's electron masses were typically 10% from the measured ones, while holes' are less sure."}, "notes": ["Holes at 300 K, from the DFT code's levels in HSE06, without spin–orbit coupling, which isn't set up here for magnets. The sums are on a k-mesh of 792 points, which is filled where there are carriers. HSE06's levels were found at 674 distinct points, and give a gap of 1.08 eV.", "The remaining notes are on the crystal's structure and ground state.", "A partly filled 5f shell has several states in r²SCAN, and a calculation can end in one that is up to 0.1 eV per atom above the lowest, with another gap and another ranking of the magnetic orders.", "The ground state's moments on uranium are the spins alone, without the orbital moments that spin–orbit coupling brings. The real moments on uranium, and their order, may be quite different, or they may vanish.", "With spin–orbit coupling a gap in r²SCAN+rVV10 is usually too narrow, so it needn't be nearer the real one than the gap without.", "r²SCAN+rVV10 can choose the wrong magnetic order, or give one to a crystal that really has none."], "caution": "Some of these results are doubtful; see the notes after them.", "values": {"electron_mass_mₑ": 0.55, "electron_mass_in_the_lightest_direction_mₑ": 0.32, "electron_mass_in_the_heaviest_direction_mₑ": 1.3, "electron_density_of_states_mass_mₑ": 1.1, "effective_density_of_conduction_states_at_300_K_per_cm3": 2.7e+19, "hole_mass_mₑ": 2.2, "hole_mass_in_the_lightest_direction_mₑ": 0.75, "hole_mass_in_the_heaviest_direction_mₑ": "over 50", "hole_density_of_states_mass_mₑ": 4.5, "effective_density_of_valence_states_at_300_K_per_cm3": 2.4e+20}, "structure": {"cell": {"a": 7.707, "b": 4.432, "c": 8.486, "beta": 107.44}, "sites": [["K", "1a", 0, 0, 0], ["K", "1e", 0.5, 0.5, 0], ["Sc", "1f", 0, 0.5, 0.5], ["U", "1g", 0.5, 0, 0.5], ["Te", "2m", 0.2195, 0, 0.7044], ["Te", "2n", 0.2455, 0.5, 0.2868]], "relaxed_in": "r²SCAN+rVV10", "starting_structure": "a calculated one from the Alexandria database"}, "ground_state": {"method": "r²SCAN+rVV10", "program": "dft", "energy_above_hull_meV_per_atom": 17, "magnetic_order": "antiferromagnetic"}, "notes_on_the_results": {"notes": ["Electrons at 300 K, from the DFT code's levels in HSE06, without spin–orbit coupling, which isn't set up here for magnets. The sums are on a k-mesh of 4,320 points, which is filled where there are carriers. HSE06's levels were found at 1,283 distinct points, and give a gap of 1.08 eV.", "Over all their valleys, the conductivity mass is 0.32 mₑ along b, 0.67 at 21° from the normal to the bc plane and 1.26 at 21° from c, with a harmonic mean of 0.55. The density-of-states mass is 1.06 mₑ, and so the complexity factor is 2.7, which is that mass over the conductivity mass's harmonic mean in all three directions, both unrounded, to the power 3/2. Among the calculated states within 0.1 eV of the edge and the valleys within 0.2 eV, the next band of its spin lies at least 0.04 eV higher at the same wavevector.", "HSE06 can misplace one valley against another by 0.1 eV. The assured values, the least that are left with any one moved that far, though none beyond 0.2 eV is moved towards the edge, are 0.75 mₑ for the density-of-states mass and 1.3 for the complexity factor. With such a move either way, of the farther valleys too, or with none, the conductivity mass is estimated at 0.25 to 0.39 mₑ in whichever direction is then lightest, and 1.15 to 6.99 in the heaviest.", "The magnetic cell is twice as large as the crystal's primitive cell. That folds the bands, so the next band can be the same one, brought from another wavevector.", "In reality an actinide's 5f bands are much changed by spin–orbit coupling and by correlation, which are left out, so the figures for an edge that is made of them are only a rough guide. The masses are averaged over any magnetic domains, with the moments held in their order, which a real crystal may have lost at 300 K.", "Over all their valleys, the conductivity mass is 0.75 mₑ along b, 180 at 33° from the normal to the ab plane and over 1000 at 33° from a, with a harmonic mean of 2.24. The density-of-states mass is 4.46 mₑ, and so the complexity factor is 2.8, which is that mass over the conductivity mass's harmonic mean in all three directions, both unrounded, to the power 3/2. Among the calculated states within 0.1 eV of the edge and the valleys within 0.2 eV, the next band of its spin lies at least 0.06 eV lower at the same wavevector.", "A mass over 50 mₑ is only rough.", "HSE06 can misplace one valley against another by 0.1 eV. The assured values, the least that are left with any one moved that far, though none beyond 0.2 eV is moved towards the edge, are 4.43 mₑ for the density-of-states mass and 2.7 for the complexity factor. With such a move either way, of the farther valleys too, or with none, the conductivity mass is estimated at 0.74 to 1.04 mₑ in whichever direction is then lightest, and 330 to over 1000 in the heaviest.", "Spin–orbit coupling, which is left out, takes much of r²SCAN+rVV10's gap, so the real masses may be far from these, and even several times lighter.", "The remaining notes are on the crystal's structure and ground state.", "In r²SCAN+rVV10, a gap as narrow as this crystal's is often half the real one, or less."]}, "run_times": {"this_property": ["HSE06 single point with band energies, with its SCF unconverged (16 atoms, 18 k-points, bands at 1 k-point, spin-polarised): 3.5 min on 16 vCPUs (Intel Xeon).", "HSE06 single point with band energies (16 atoms, 18 k-points, bands at 1 k-point, spin-polarised): 45 min on 16 vCPUs (AMD EPYC).", "HSE06 single point with band energies, 229 runs (16 atoms, 18 k-points, spin-polarised): from 7.9 min (bands at 8 k-points) to 50 min (bands at 9 k-points) on 32 vCPUs, summing to 58 h.", "PBEsol+U single point, 2 runs (16 atoms, 6 k-points, spin-polarised): 10 s to 2.3 min each on 4 vCPUs (AMD EPYC).", "PBEsol+U search for the lowest filling of the orbitals (16 atoms, 6 k-points, spin-polarised, light settings): 4.2 min on 4 vCPUs (AMD EPYC).", "Together these used 1875 vCPU-hours."]}}